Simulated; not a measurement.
{"formula": "Sc13Co2", "space_group": "P-1", "property": "altermagnetism and spin splitting", "method": {"name": "r²SCAN", "program": "dft", "known_error": "Its classing of a given order agreed with a second analysis for all 137 antiferromagnets in our tests, so it is as sure as the calculated order and structure."}, "notes": ["The remaining notes are on the crystal's structure and ground state.", "r²SCAN puts the magnetic metals Cr, Fe and Co too low in energy beside many of their compounds, so one that has been made can seem unstable, most of all where that element is among its competing phases.", "r²SCAN can give a metal moments that are too large, or that the real one lacks, and can choose the wrong order."], "structure": {"cell": {"a": 5.783, "b": 7.466, "c": 8.873, "alpha": 65.12, "beta": 88.86, "gamma": 82.34}, "sites": [["Sc", "1a", 0, 0, 0], ["Sc", "2i", 0.055, 0.5178, 0.3161], ["Sc", "2i", 0.17, 0.0655, 0.6095], ["Sc", "2i", 0.2292, 0.6167, 0.939], ["Sc", "2i", 0.3088, 0.1568, 0.2278], ["Sc", "2i", 0.4118, 0.6725, 0.5596], ["Sc", "2i", 0.4411, 0.2309, 0.8517], ["Co", "2i", 0.1977, 0.8284, 0.2845]], "relaxed_in": "r²SCAN", "starting_structure": "a calculated one from the Alexandria database"}, "values": {"is_altermagnet": false, "largest_spin_moment_within_a_sphere_μB": 0.46}, "ground_state": {"method": "r²SCAN", "program": "dft", "energy_above_hull_meV_per_atom": 71, "magnetic_order": "antiferromagnetic"}, "notes_on_the_results": {"notes": ["In the calculated order, spins are parallel out to 7.47 Å, and opposed in all of the Sc4–Sc4 pairs at 7.73 Å and in all at 8.34 Å. That leaves out the Sc atoms with smaller moments. An element's sites are numbered as they come in the structure. The real crystal's pattern can be another.", "It isn't an altermagnet, since a translation takes one spin's atoms to the other's, which makes the two spins' bands the same at every k-point. None of the orders that were searched is one."]}}